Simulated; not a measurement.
{"formula": "K2HgSnTe2Se2", "space_group": "Fmm2", "property": "effective masses", "method": {"name": "r²SCAN+rVV10 without spin–orbit coupling or phonons, as the bare bands' conductivity masses, averaged over each edge's carriers at 300 K", "program": "The DFT code and BoltzTraP2 26.3.1", "known_error": "In our tests against HSE06 with spin–orbit coupling, r²SCAN's mean masses were 8% off for the electrons of 12 semiconductors and 13% off for the holes of nine, which were mostly too light."}, "notes": ["A carrier's mass is the harmonic mean over directions.", "The distance to the next band is the least at one k-point, among the states within 0.1 eV of the edge.", "Spin–orbit coupling on its heavy atoms can change the masses markedly.", "Coordinates of k are in the reciprocal axes of the conventional cell.", "The remaining notes are on the crystal's structure and ground state.", "Without spin–orbit coupling, a narrow gap in r²SCAN+rVV10 of a compound of Sb, Te, Hg or Tl can be too wide as well as too narrow."], "values": {"electron_mass_mₑ": 0.37, "electron_masses_by_direction_mₑ": {"along a": 0.26, "along c": 0.36, "along b": 0.6}, "electron_density_of_states_mass_mₑ": 0.37, "effective_density_of_conduction_states_at_300_K_per_cm3": 5.6e+18, "conduction_bottom_at": "zone-boundary point k = (1, 1, 0)", "distance_to_the_next_conduction_band_eV": 1.87, "hole_mass_mₑ": 0.72, "hole_masses_by_direction_mₑ": {"along a": 0.33, "along c": 0.98, "along b": 5.7}, "hole_density_of_states_mass_mₑ": 2.9, "effective_density_of_valence_states_at_300_K_per_cm3": 1.2e+20, "valence_top_at": "near k = (0, 0.15, 0.79)", "distance_to_the_next_valence_band_eV": 0.2}, "structure": {"cell": {"a": 11.694, "b": 11.849, "c": 7.205}, "sites": [["K", "8b", 0.25, 0.25, 0], ["Hg", "4a", 0, 0, 0.0083], ["Sn", "4a", 0, 0, 0.4905], ["Te", "8d", 0.1806, 0, 0.7409], ["Se", "8c", 0, 0.1694, 0.2712]], "relaxed_in": "r²SCAN+rVV10", "starting_structure": "a calculated one from the Open Quantum Materials Database"}, "ground_state": {"method": "r²SCAN+rVV10", "program": "dft", "energy_above_hull_meV_per_atom": 14, "magnetic_order": "none"}, "run_times": {"this_property": ["r²SCAN+rVV10 single point with band energies, 2 runs (8 atoms, 32 k-points): 8 s (bands at 1 k-point) and 12 s (bands at 46 k-points) on 4 vCPUs (AMD EPYC).", "r²SCAN+rVV10 single point with band energies, 5 runs (8 atoms, 32 k-points): from 14 s (bands at 320 k-points) to 65 s (bands at 266 k-points) on 16 vCPUs (Intel Xeon), summing to 2.7 min.", "BoltzTraP2, band interpolation and Boltzmann transport (8 atoms, 5 bands, 785 irreducible k-points): 22 s on 4 vCPUs (AMD EPYC).", "Together these used 45 vCPU-minutes."]}}